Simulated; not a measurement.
{"formula": "TiCoSb", "space_group": "F-43m", "property": "relaxed structure and ground state", "method": {"name": "B3LYP", "program": "dft", "in_general": "The crystal is relaxed with density functional theory in a plane-wave PAW code, using B3LYP, a hybrid functional that was fitted to molecules, with a fifth of exact exchange, with spin. DFT starts from a learned potential's guess (PET-MAD or PET-OMat) where that lies near the starting structure, and from the starting structure too where the guess goes far. A few collinear magnetic orders are tried wherever a moment survives, and the relaxation keeps the starting symmetry unless such an order lowers it. All this is at 0 K, for perfectly ordered crystals, without zero-point energy, spin–orbit coupling, a Hubbard U or long-range dispersion forces. Here r²SCAN relaxes each crystal first and searches its magnetic orders. B3LYP then relaxes it again on a coarser k-mesh, and its energy is corrected to the usual mesh by the change that r²SCAN shows between the two. In HSE06, where we tested it, that leaves an error of about 2 meV per atom in an insulator, and up to 20 in a metal. Where both functionals give a crystal no moments and a gap of over 0.15 eV, and r²SCAN shows that the coarser mesh displaces its structure, that is corrected in the same way.", "caveats": ["The hcp Co that was compared keeps the crystal's symmetry. In our tests in HSE06, a state of its d orbitals with lower symmetry lay up to 0.11 eV per atom below that, though still above fcc Co."]}, "notes": ["The hcp Co that was compared keeps the crystal's symmetry. In our tests in HSE06, a state of its d orbitals with lower symmetry lay up to 0.11 eV per atom below that, though still above fcc Co."], "values": {"volume_Å3_per_atom": 17.04, "density_g_per_cm3": 7.42, "band_gap_eV": 1.85, "least_direct_gap_eV": 2.74, "magnetic_order": "none"}, "structure": {"cell": {"a": 5.892}, "sites": [["Ti", "4a", 0, 0, 0], ["Co", "4c", 0.25, 0.25, 0.25], ["Sb", "4b", 0.5, 0.5, 0.5]], "relaxed_in": "B3LYP", "starting_structure": "a calculated one from the Materials Project", "before_relaxation": {"space_group": "F-43m", "cell": {"a": 5.857}, "sites": [["Ti", "4a", 0, 0, 0], ["Co", "4c", 0.25, 0.25, 0.25], ["Sb", "4b", 0.5, 0.5, 0.5]]}}, "notes_on_the_results": {"notes": ["Relaxed TiCoSb: space group F-43m, 3 atoms in the primitive cell, 17.04 Å³ per atom, 7.42 g/cm³", "Neighbours: Ti has 4 Co at 2.55 Å and 6 Sb at 2.95 Å. Co has 4 Sb at 2.55 Å and 4 Ti at 2.55 Å. Sb has 4 Co at 2.55 Å and 6 Ti at 2.95 Å.", "Elemental Sb couldn't be calculated in B3LYP, so there is no formation energy.", "Magnetism: no moments. No lower state with moments came from a search in r²SCAN, or from a start with high spins in B3LYP.", "r²SCAN had relaxed the crystal to 16.71 Å³ per atom.", "Band gap (B3LYP): 1.85 eV, indirect, from Γ to X. The least direct gap is 2.74 eV, at a point near k = (0.21, 0.21, 0). On this structure r²SCAN's gap is 1.17 eV, and its least direct gap is 1.88 eV. Here k is in the reciprocal axes of the conventional cell."]}, "run_times": {"this_calculation": ["r²SCAN single point, 4 runs (3 atoms): from 4 s (9×9×9 k-mesh) to 6 s (6×6×6 k-mesh, spin-polarised) on 4 vCPUs, summing to 18 s.", "r²SCAN relaxation (3 atoms, 6×6×6 k-mesh, 4 steps): 5 s on 4 vCPUs (AMD EPYC 9R45).", "B3LYP single point, 2 runs (3 atoms, 5×5×5 k-mesh): 7 s and 11 s (spin-polarised) on 16 vCPUs (Intel Xeon).", "B3LYP single point (3 atoms, 5×5×5 k-mesh, spin-polarised): 14 s on 16 vCPUs (Intel Xeon).", "B3LYP relaxation (3 atoms, 5×5×5 k-mesh, 4 steps): 21 s on 16 vCPUs (AMD EPYC).", "r²SCAN single point with band energies, 2 runs (3 atoms, 6×6×6 k-mesh): 4 s (bands at 45 k-points) and 4 s (bands at 15 k-points) on 4 vCPUs (AMD EPYC).", "B3LYP single point with band energies (3 atoms, 7×7×7 k-mesh, bands at 5 k-points): 18 s on 16 vCPUs (AMD EPYC).", "Together these used 21 vCPU-minutes."]}}